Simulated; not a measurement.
{"formula": "Sc4TaIr5", "space_group": "P4/mmm", "property": "magnetic moments under pressure", "method": {"name": "r²SCAN, from cells of slightly less and more volume with the shape and atoms relaxed, at 0 K", "program": "dft", "known_error": "In our tests of r²SCAN on three strongly magnetic metals, the net moment's fall with pressure was within 12% of the measured one in two of them, but three times too small in YFe₂, and in 29 crystals whose d ln m/d ln V was 1 or more, another meta-GGA found no magnetic order in half, and typically differed by a factor of two in the rest."}, "notes": ["The values leave out spin–orbit coupling."], "caution": "Some of these results are doubtful; see the notes after them.", "values": {"log_moment_slope_with_log_volume": null, "hydrostatic_bulk_modulus_GPa": 183}, "structure": {"cell": {"a": 3.253, "c": 15.684}, "sites": [["Sc", "2g", 0, 0, 0.2007], ["Sc", "2g", 0, 0, 0.3998], ["Ta", "1a", 0, 0, 0], ["Ir", "1d", 0.5, 0.5, 0.5], ["Ir", "2h", 0.5, 0.5, 0.0942], ["Ir", "2h", 0.5, 0.5, 0.2983]], "relaxed_in": "r²SCAN", "starting_structure": "a calculated one from the Alexandria database"}, "ground_state": {"method": "r²SCAN", "program": "dft", "energy_above_hull_meV_per_atom": 69, "magnetic_order": "ferrimagnetic", "kind_of_order_is_decided_in_this_method": false}, "notes_on_the_results": {"notes": ["With 2% less and more volume (steps of 0.02 in ln V), and the shape and atoms relaxed, in the same magnetic order, the pressure changes by +3.81 and −3.49 GPa, which is a bulk modulus of 183 GPa. Each 1% of volume changes a by 0.34% and c by 0.32%.", "The integral of the spin density's size, which is 0.06 μB per atom, changes by −4.54% when squeezed and by +2.61% when stretched. Those make no single slope, as where the spin state changes. The squeezed side alone gives a d ln m/d ln V of 2.27 and the stretched side 1.31, and neither counts as a result.", "In this method a strain lowers the structure's energy, so it is mechanically unstable, and these results are for it with its symmetry kept.", "The remaining notes are on the crystal's structure and ground state.", "DFT often gives a metal weak moments that the real one lacks, so this one's may not be real."]}, "run_times": {"this_property": ["r²SCAN relaxation in a fixed cell, 7 runs (10 atoms, 512 k-points, spin-polarised): from 34 s (2 steps) to 61 s (3 steps) on 16 vCPUs (Intel Xeon), summing to 5.8 min."]}}